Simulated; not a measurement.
{"formula": "La3Mo4O16F", "space_group": "P-1", "property": "point defect", "of": {"defect": "Zr on La's site", "site": ["La", "2i", 0.2162, 0.7206, 0.3774]}, "method": {"name": "r²SCAN supercell at one k-point, searched from several starting structures in PBEsol, corrected for its size, and set against HSE06's band edges", "program": "VASP 6.6.1, with our DFT code for the band edges and the permittivity, and pydefect 0.10.1 for the correction"}, "notes": ["Where Zr has a partly filled d or f shell, its levels are less sure, since r²SCAN misplaces such a shell.", "Only the nearest neighbours are listed, so longer bonds may be left out. In such a compound of Mo, HSE06's gap may be too wide as well as too narrow, and the levels' depths err with it. The edges' error also passes into the formation energies of charged states, and of those with a shallow or localised carrier.", "The remaining notes are on the crystal's structure and ground state.", "In a wide-gap oxide of Ti, V, Nb, Ta, Mo or W, the gap in r²SCAN is typically 0 to 15% below the measured edge of absorption, by our tests."], "caution": "Some of these results are doubtful; see the notes after them.", "values": {"host_band_gap_eV": 5.09, "stable_charges": [1, 0], "further_charges_may_be_stable": true, "transition_levels": [{"charges": "+1/0", "above_valence_band_eV": 3.79, "below_conduction_band_eV": 1.3, "kind": "electron localised at the defect"}], "formation_energy_with_fermi_level_at_valence_band_top_eV": {"+1": -2.2, "0": 1.59, "-1": 7.56}, "formation_energy_with_fermi_level_in_mid_gap_eV": 0.34, "growth_for_these_energies": {"favours_the_defect": "most", "chemical_potentials_from_elements_at_0_K_eV": {"Zr": -7.31, "La": -7.7}, "in_equilibrium_with": ["the phases into which the crystal would decompose, in its place", "solid La₂Mo₃O₁₂ from the Materials Project", "solid Mo₄O₁₁ from OQMD", "solid ZrO₂ from the Materials Project", "solid LaMo₁₆O₄₄ (structure by analogy)"]}, "unpaired_electrons": {"+1": 0, "0": 1}, "capture_of_a_carrier": {"charge_before": 0, "captures": "hole", "zero_phonon_line_eV": 3.79, "relaxation_energy_eV": 1.21, "mean_phonon_energy_meV": 75, "huang_rhys_factor": 16.2, "classical_barrier_to_nonradiative_capture_eV": 1.38, "emission_peak_if_radiative_eV": 2.58, "emission_width_at_300_K_eV": 0.75}}, "structure": {"cell": {"a": 7.255, "b": 7.461, "c": 14.74, "alpha": 102.36, "beta": 101.33, "gamma": 100.24}, "sites": [["La", "2i", 0.1085, 0.1643, 0.2389], ["La", "2i", 0.2162, 0.7206, 0.3774], ["La", "2i", 0.2797, 0.6555, 0.1052], ["Mo", "2i", 0.1603, 0.4255, 0.8309], ["Mo", "2i", 0.2286, 0.2598, 0.4883], ["Mo", "2i", 0.3089, 0.0918, 0.015], ["Mo", "2i", 0.4003, 0.9246, 0.6715], ["O", "2i", 0.0291, 0.7859, 0.2139], ["O", "2i", 0.0697, 0.2275, 0.5616], ["O", "2i", 0.0915, 0.5448, 0.9321], ["O", "2i", 0.1249, 0.543, 0.7412], ["O", "2i", 0.1429, 0.9613, 0.9081], ["O", "2i", 0.164, 0.4168, 0.4186], ["O", "2i", 0.191, 0.9176, 0.7151], ["O", "2i", 0.2086, 0.0572, 0.3921], ["O", "2i", 0.24, 0.3051, 0.0436], ["O", "2i", 0.2631, 0.9957, 0.1141], ["O", "2i", 0.3346, 0.8928, 0.5466], ["O", "2i", 0.3951, 0.388, 0.8611], ["O", "2i", 0.4349, 0.8498, 0.2765], ["O", "2i", 0.4505, 0.8272, 0.0001], ["O", "2i", 0.4635, 0.3375, 0.5595], ["O", "2i", 0.4752, 0.2444, 0.3], ["F", "2i", 0.2317, 0.4854, 0.2309]], "relaxed_in": "r²SCAN", "starting_structure": "a calculated one from the Materials Project"}, "ground_state": {"method": "r²SCAN", "program": "our DFT code", "energy_above_hull_meV_per_atom": 8, "magnetic_order": "none"}, "notes_on_the_results": {"notes": ["Charges from +1 to −1 were calculated, in a supercell of 96 atoms whose images lie 9.4 Å apart. There, at one mean-value k-point, away from Γ, VASP relaxed 13 defect structures with PBEsol, and then, with r²SCAN, the best at each charge that the defect held. A relaxation stops, often at its first step in the second functional, once it is predicted to gain under 4 meV more in the first or 8 meV in the second, and that gain is counted. One that runs out of steps may have up to 50 meV left. The size correction (after Kumagai and Oba) uses a static permittivity of 11.8 to 14.1 by axis. Of three sites it is on the one that is lowest at a charge of +1, by 0.23 and 0.35 eV in PBEsol. Its other charges were started only there, and on another site its levels may differ.", "Aligned by the mean electrostatic potential, HSE06's valence-band top lies 0.69 eV below r²SCAN's, and its conduction-band bottom 0.40 eV above r²SCAN's, whose gap is 4.00 eV with the supercell's settings. Unless it is said below, a deep level stays put while those edges move, so its depth changes by that edge's shift.", "At the level (+1/0) the electron is localised on a single Mo (one with 4 O neighbours). Its energy is taken from the orbital that it fills, in the distorted cell with that orbital empty, since r²SCAN would spread it out, and moves with the conduction-band bottom from r²SCAN to HSE06. It isn't known whether the defect can turn negative, since no starting structure put a second electron into the first one's distortion.", "At a charge of +1, it has 7 O at 2.16 to 2.31 Å and 1 F at 2.23 Å, where La had 8 O at 2.45 to 2.85 Å and 1 F at 2.51 Å (of which 1 O is now 3.55 Å away). At a charge of 0 the defect has the localised electron. 68% of its orbital is on one Mo, with 16% in all on two O nearby. The Mo's 4 bonds to O, of 1.73 to 1.80 Å, lengthen by between 0.02 and 0.09 Å.", "These energies put the crystal 8 meV per atom above its competing phases of other formulas, which is within the functional's error, so it is taken as level with them, which narrows the chemical potentials' range or fixes them.", "At a charge of 0 the defect can capture a hole from the valence-band top, which frees 3.79 eV. The atoms then move, by 3.2 amu^½ Å in mass-weighted distance, and give 1.21 eV to phonons, so the emission peaks at 2.58 eV. Of that relaxation, 0.31 eV is the correction for the cell's size, mostly for the ions' polarisation beyond it. The motion and its forces are only those within the cell. By the forces that set off that motion, the phonons' mean energy is 75 meV, and so the Huang–Rhys factor is 16. That makes the band 0.71 eV wide at half its height in the cold, and 0.75 eV at 300 K. The two states' parabolas cross 1.4 eV up, which is the classical barrier to capture without light. Any error in HSE06's gap passes into these energies. Stiff modes rule the phonons' mean energy, so the Huang–Rhys factor is a lower bound. This isn't the light of a transition within Zr's own d or f shells, which wasn't calculated. The hole is taken from its band's edge, though by this method it first traps itself in this crystal, by 1.06 eV, which would lower the zero-phonon line by as much. In our tests in GaN, this method's emission peaks were 0.15 to 0.9 eV too low.", "By this method an electron also traps itself in the perfect crystal, by 1.06 eV, so no more than the rest of its depth binds it to the defect.", "F₂ and O₂ are taken as no richer than at 1000 K and 1 bar, and all else is at 0 K. With the Fermi level less than 2.20 eV above the valence-band top its energy is below zero, so it would form until it had pushed the Fermi level back."], "on_the_method": {"known_error": "Twenty donors' levels were 0.15 eV from measured ones on average, but the seven deeper than 0.1 eV were 0.4 off and the worst 1.4; formation energies were 0.5 eV off for Schottky and Frenkel pairs, nearly all in halides, and a like calculation of neutral oxygen vacancies was 0.8 eV off."}}, "run_times": {"this_property": ["Our DFT code, r²SCAN single point (48 atoms, 18 k-points): 17 s on 16 vCPUs (AMD EPYC).", "Our DFT code, HSE06 single point with band energies (48 atoms, 8 k-points, bands at 5 k-points): 8.1 min on 32 vCPUs (AMD EPYC).", "Our DFT code, r²SCAN single point with band energies (48 atoms, 32 k-points, bands at 4 k-points): 11 s on 16 vCPUs (AMD EPYC).", "Our DFT code, r²SCAN DFPT Γ-point phonons, permittivity and Born charges with their ground state (48 atoms, 18 k-points, further k-points of its own for the field's response): 5.0 min on 16 vCPUs (AMD EPYC).", "pydefect, finite-size charge corrections, 20 runs: 2 to 6 s each on 4 vCPUs (AMD EPYC), summing to 61 s.", "Its runs, timed or not, include those on the perfect crystal, and any on an element, but not those behind its hull of competing phases."]}}